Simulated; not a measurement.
{"step": "CH3C(C)OH* → CH2C(C)OH* + H*", "face": "Cu(111)", "about": "Part of a network of reactions for the thermal atomic layer deposition of Cu on itself. The slab was cut from the crystal at rev-vdW-DF2's lattice (a = 3.608 Å), and is 6.2 Å thick, with its lowest 50% of atoms held. In rev-vdW-DF2's tests of this slab with Cl, CO and an adatom, a finer k-mesh than the energies' moved an energy of adsorption by up to 0.02 eV (1.4%), a wider cell (where the site was the same) by 0.03 eV (2.2%), and more held layers by 0.04 eV (3.0%), where the percentages are of those energies' mean size.", "method": "Plane-wave PAW DFT in our DFT code. rev-vdW-DF2 made the structures and vibrations, from starts that learned potentials proposed, and r²SCAN+rVV10, optB88-vdW and RPBE are single points on those structures. optB88-vdW is close kin to rev-vdW-DF2, so their agreement shows little, and RPBE has no dispersion, so it binds large fragments too weakly. A star marks what is adsorbed. Each fragment is alone in its cell on a clean face, where a film that grows is crowded and rough. Energies are electronic, with no zero-point energy unless they say so. The slab is Cu64, with its lowest 32 atoms held, in a cell of 0.90 nm² by 25 Å, with a dipole correction. Its k-mesh is 2×2 shifted for structures and 4×4 shifted for energies, which are extrapolated from a Gaussian smearing of 0.2 eV. Each energy had a search for lower electronic states. rev-vdW-DF2's also tested for a magnet, and the other methods have spin only where it found one. Wavenumbers are with the slab held still, so by the reduced mass the stretch of a bond to one of its atoms is too low, by up to about half where that atom is much the lighter. Reactants and products are each at their lowest found, and apart, from runs that aren't among those timed here. Atoms count as bonded within 1.22 times the sum of their covalent radii plus 0.1 Å, and hollows of different stacking aren't told apart.", "search": "The learned potential PET-MAD began 18 scans and 40 guesses with the bonds half made, and refined the lowest, which it also tried at 24 other places. Another learned potential climbed from 32 copies of the lowest tops. DFT tried 4 of the lowest paths, and a lower one may exist. Moves between sites and conformers are taken to be faster than the step. One calculator jumped between all these structures, which is the likely cause of any warning on its trajectory's energy.", "known_errors": ["Against 15 barriers of small molecules on Ru, Rh, Ir and NiAl, derived from measurements (three are those of functionals that match molecular beams, one of them RPBE), the mean absolute error was 0.41 eV (46% of the mean size) in rev-vdW-DF2, 0.50 (55%) in r²SCAN+rVV10, 0.35 (39%) in optB88-vdW and 0.16 (18%) in RPBE. On average rev-vdW-DF2 put the 7 from the gas 0.56 eV (77%) too low, the 5 splittings on the surface 0.29 eV (31%) too low and the 3 recombinations 0.28 eV (22%) too high. In rev-vdW-DF2, 29 differences between them of over 0.2 eV (0.87 on average) were 58% off, and 86% had the right sign. So rev-vdW-DF2 missed our pass mark (0.2 eV and 25%, with differences under 50% off and 85% right in sign). RPBE met it. Trends between faces are barely tested. No measured case had a halogen, a precursor or a large ligand, or was on Mo or a silicide.", "A random 162 steps were searched again on PET-MAD alone, about three times as hard and from another seed. In rev-vdW-DF2 its top was over 0.1 eV lower (about 14% of a typical barrier) in 24, and that much higher in 11. Only 10 of the lower ones were converged saddles that lead to the products, and those were at most 0.5 eV lower.", "As a test of the program alone, VASP made r²SCAN+rVV10 single points on the same structures for 1099 steps of smaller fragments without spin. Its barriers differed from our DFT code's by a mean 0.004 eV (0.6% of their mean size), and by at most 0.03."], "outcome": "The top is a saddle that was converged on DFT's forces, with a negative curvature along its mode. DFT relaxations from its two sides gave the structures before and after it. Those could stop at 0.05 eV/Å, so either may be a shelf and no true minimum.", "top_above_the_reactants_eV": {"rev-vdW-DF2": 1.69, "r²SCAN+rVV10": 1.64, "optB88-vdW": 1.75, "RPBE": 1.97, "range": "0.33 eV, 19% of their mean size (0.11 eV without RPBE)"}, "reaction_energy_eV": {"rev-vdW-DF2": 1.07, "r²SCAN+rVV10": 1.03, "optB88-vdW": 1.09, "RPBE": 1.11, "range": "0.08 eV, 7% of their mean size (0.06 eV without RPBE)", "signs": "agree"}, "rates": {"about": "By transition-state theory, at kT/h over the highest in free energy of the top and the two sides, with no tunnelling, diffusion or count of equivalent paths. Where two fragments meet, a constant is per site, and is to be multiplied by both coverages. The adsorbate's atoms vibrate harmonically on a rigid slab, with imaginary modes and those under 50 cm⁻¹ raised to that, which understates the entropy of what is loosely bound.", "°C": [200, 300, 400], "forward": {"rev-vdW-DF2_zero_point_change_to_the_top_eV": -0.21, "rev-vdW-DF2_prefactor_over_the_top_at_300_°C_per_s": "1.5e+12", "log10_rate_constant_per_s": {"rev-vdW-DF2": [-3.7, -0.8, 1.2], "r²SCAN+rVV10": [-3.2, -0.4, 1.5], "optB88-vdW": [-4.4, -1.4, 0.7], "RPBE": [-6.6, -3.3, -0.9], "range": [3.4, 2.9, 2.4], "range_without_RPBE": [1.2, 1.0, 0.8]}}, "backward": {"rev-vdW-DF2_zero_point_change_to_the_top_eV": -0.05, "rev-vdW-DF2_prefactor_over_the_top_at_300_°C_per_s": "2.8e+12", "log10_rate_constant_per_s": {"rev-vdW-DF2": [6.4, 7.5, 8.2], "r²SCAN+rVV10": [6.5, 7.6, 8.4], "optB88-vdW": [5.9, 7.1, 7.9], "RPBE": [3.8, 5.3, 6.4], "range": [2.7, 2.3, 2.0], "range_without_RPBE": [0.6, 0.5, 0.5]}}}, "in_rev-vdW-DF2": {"apart": {"CH3C(C)OH*": "C to 3 Cu", "CH2C(C)OH*": "C to 3 Cu", "H*": "H to 3 Cu"}, "along_the_path": {"before": {"eV_against_the_top_on_the_structures_mesh": -1.65, "parting_C3–H6_Å": 1.09, "bonded": "C to 3 Cu"}, "top": {"eV_against_the_top_on_the_structures_mesh": 0.0, "parting_C3–H6_Å": 1.85, "bonded": "C to 3 Cu; H to 2 Cu"}, "after": {"eV_against_the_top_on_the_structures_mesh": -0.35, "parting_C3–H6_Å": 2.81, "bonded": "C to 3 Cu; C to 1 Cu; H to 3 Cu"}}, "at_the_top": {"bonds_to_the_slab_Å": {"C1–Cu(s)": [1.91, 1.96, 1.98], "H6–Cu(s)": [1.66, 1.82]}, "own_bonds_Å": {"C1–C2": 1.4, "C2–C3": 1.43, "C3–H4": 1.09, "C3–H5": 1.09, "C2–O7": 1.36, "O7–H8": 0.98}, "bader_charge_e": -0.65, "bader_charges_e": {"C1": -0.55, "C2": 0.53, "C3": -0.1, "H4": 0.06, "H5": 0.07, "H6": -0.14, "O7": -1.06, "H8": 0.55}, "work_function_eV": {"clean": 5.02, "with_it": 4.77}, "d_band_centre_of_the_bonded_atoms_when_clean_eV": -2.44, "largest_move_of_a_slab_atom_Å": 0.22, "wavenumbers_cm-1": "851i 67 76 158 201 260 367 472 489 520 575 586 639 892 932 988 1162 1250 1286 1377 1417 3034 3121 3531", "structure_Å": "C1 0.00 0.00 1.23; C2 0.56 0.72 2.29; C3 0.32 2.12 2.50; H4 -0.71 2.47 2.40; H5 0.92 2.63 3.25; H6 1.25 3.05 1.20; O7 1.48 0.17 3.14; H8 1.68 -0.73 2.80; Cu(s) 0.02 -1.67 0.22; Cu(s) -1.37 0.54 0.02; Cu(s) 1.40 0.47 -0.08; Cu(s) 0.01 2.70 0.15; Cu(s) 2.59 2.76 0.01"}}, "run_times": ["a search for a fragment's poses with the learned potential PET-MAD (72 atoms): 489 s on 16 vCPUs (AMD EPYC).", "a search for a step's saddles with the learned potential PET-MAD (72 atoms): 797 s on 16 vCPUs (Intel Xeon).", "rev-vdW-DF2 search for a saddle and its ends in our DFT code, with the learned potential PET-MAD choosing the steps, 2 runs (72 atoms): 598 to 1,703 s each on 16 vCPUs (Intel Xeon).", "rev-vdW-DF2 relaxation of a slab in our DFT code (64 atoms): 33 s on 16 vCPUs (AMD EPYC).", "rev-vdW-DF2 single point on a slab in our DFT code, with a search for lower electronic states, 3 runs (64 to 72 atoms): 22 to 1,157 s each on 16 vCPUs (AMD EPYC, Intel Xeon).", "r²SCAN+rVV10 single point on a slab in our DFT code, with a search for lower electronic states, 2 runs (64 to 72 atoms): 210 to 596 s each on 16 vCPUs (AMD EPYC, Intel Xeon).", "optB88-vdW single point on a slab in our DFT code, with a search for lower electronic states, 2 runs (64 to 72 atoms): 73 to 99 s each on 16 vCPUs (Intel Xeon).", "RPBE single point on a slab in our DFT code, with a search for lower electronic states, 2 runs (64 to 72 atoms): 50 to 164 s each on 16 vCPUs (AMD EPYC, Intel Xeon).", "searches for saddles and their ends with a learned potential, and not DFT (72 atoms): 25 s on one shared H100.", "rev-vdW-DF2 force constants of an adsorbate by finite differences in our DFT code, 2 runs (72 atoms): 390 to 854 s each on 16 vCPUs (AMD EPYC, Intel Xeon)."]}